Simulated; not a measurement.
{"formula": "NaCrGeS3", "space_group": "P2_1/m", "property": "magnetic ordering temperature, exchange couplings and magnons", "method": {"name": "r²SCAN+rVV10 fit to collinear orders' energies, with a classical Monte Carlo", "program": "The DFT code and UppASD 6.0.2", "known_error": "On insulators in our tests, it came within a quarter of the measured ordering temperature for 8 of 17, and was mostly too high."}, "notes": ["The couplings are from the energies of collinear orders, with the relaxed crystal held. 14 runs were made, in cells of up to 24 atoms. The k-meshes have 20 to 48 points.", "The Curie–Weiss temperature is much rougher than an ordering temperature, and can have the wrong sign where couplings compete.", "A coupling's neighbours are the number of such pairs that an atom of its first site has, on average.", "With the same couplings, quantum spins S would have mean-field and Curie–Weiss temperatures (S + 1)/S times as large as these classical ones.", "For Cr, Mn, Fe and Ni, r²SCAN's couplings are about 1.2 to 2.2 times too strong (judging by Alaei et al., arXiv:2504.15764). Classical spins order too low, which partly hides that in the temperature.", "The remaining notes are on the crystal's structure and ground state.", "Without a U, the gap in r²SCAN+rVV10 of a compound with moments on an open d shell can be several times too narrow.", "r²SCAN+rVV10 can choose the wrong magnetic order, or give one to a crystal that really has none."], "caution": "Some of these results are doubtful; see the notes after them.", "values": {"neel_temperature_K": 52, "mean_field_temperature_K": 136, "curie_weiss_temperature_K": 20, "model_keeps_the_order": true, "magnon_bandwidth_meV": 34, "fastest_magnon_speed_km_per_s": 7.0, "mean_spins_with_what_they_induce_μB": {"Cr": 3.0}, "chief_couplings": [{"pair": "Cr–Cr", "distance_Å": 3.42, "neighbours": 2, "spins": "opposed", "J_meV": -7.5}, {"pair": "Cr–Cr", "distance_Å": 3.57, "neighbours": 2, "spins": "parallel", "J_meV": 8.2}, {"pair": "Cr–Cr", "distance_Å": 7.74, "neighbours": 2, "spins": "parallel", "J_meV": 1.9}]}, "structure": {"cell": {"a": 6.608, "b": 3.572, "c": 10.35, "beta": 103.25}, "sites": [["Na", "2e", 0.0533, 0.25, 0.1657], ["Cr", "2e", 0.5505, 0.25, 0.1447], ["Ge", "2e", 0.3651, 0.25, 0.5599], ["S", "2e", 0.2753, 0.25, 0.9462], ["S", "2e", 0.6197, 0.25, 0.7611], ["S", "2e", 0.8108, 0.25, 0.3557]], "relaxed_in": "r²SCAN+rVV10", "starting_structure": "a calculated one from the Open Quantum Materials Database"}, "ground_state": {"method": "r²SCAN+rVV10", "program": "dft", "energy_above_hull_meV_per_atom": 12, "magnetic_order": "antiferromagnetic"}, "notes_on_the_results": {"notes": ["They are fitted to E = −Σ J e·e over pairs of unit vectors, so a positive J favours parallel spins. There are 5 couplings, out to 7.7 Å, which take in those of longer bonds. Of the couplings, 2 are too small to tell from none, and taken as none. The fit has no separate term for 3 bonds within that reach, the shortest at 6.10 Å, so their couplings are either missing or taken in by others. The model lacks a coupling between spins two steps apart along a row of neighbours, at 7.1 Å, which no order in a merely doubled cell can show. The fit misses the energies by 0.24 meV per spin, where those energies span 26 meV per spin.", "All of one atom's couplings add up to: Cr +35.2 meV. In such a sum each counts as positive where it favours this order. In the model, parallel spins lie 15 meV per spin above this order, with the structure held.", "In the model this order is stable against every small turn, so no spiral, canting or other order lies lower. But the coupling that the model lacks, two steps along a row, can turn such an order into a spiral, and usually lowers the ordering temperature. So a spiral isn't ruled out for the crystal.", "In one direction its order has next to no stiffness, since its layers or chains are hardly coupled or since couplings cancel, and a lone layer or chain of such spins never quite orders. So the Monte Carlo's figure is only an estimate: the temperature at which the order spreads across the finite sample that was simulated, or across one of its layers. Whether and where the real crystal orders would depend on its anisotropy and on quantum fluctuations, which are left out.", "The magnons are from linear spin-wave theory without anisotropy. The long waves' speed in the slowest direction couldn't be settled."]}, "run_times": {"this_property": ["r²SCAN+rVV10 single point, 12 runs (24 atoms, spin-polarised): from 7 s (24 k-points) to 23 s (20 k-points) on 16 vCPUs, summing to 2.7 min.", "r²SCAN+rVV10 single point, 2 runs (12 atoms, 48 k-points, spin-polarised): 24 to 34 s each on 4 vCPUs (Intel Xeon).", "UppASD, classical Heisenberg Monte Carlo temperature scan with the model's ground state and spin waves (4 spins and 12 couplings per cell, supercells of some thousands of spins): 24 s on 16 vCPUs (AMD EPYC).", "Together these used 54 vCPU-minutes."]}}